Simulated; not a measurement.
{"formula": "MoCoB3", "space_group": "Cmcm", "property": "Bader charges", "method": {"name": "r²SCAN, with Bader's analysis of the density", "program": "our DFT code", "known_error": "In our tests on over 100 crystals, our DFT code's and VASP's mean charges of an element differed by 0.01 e in the median, and by about 0.3 e at most, in perchlorates, where our DFT code's match a calculation with all the electrons."}, "notes": ["Sites are numbered by element in the order of the structure's list, and are given only where an element's atoms differ by 0.05 e or more.", "A Bader charge is not an oxidation state: in a salt it's usually smaller, and in an alloy it also counts how the atoms share the space.", "Our own script averages the atoms' charges, and gives any maximum of the density on a bond between two like atoms of a non-metal or metalloid to those atoms.", "Electrons between the atoms, as in an electride, count as an atom's unless the density has a maximum there.", "The remaining notes are on the crystal's structure and ground state.", "r²SCAN puts the magnetic metals Cr, Fe and Co too low in energy beside many of their compounds, so one that has been made can seem unstable, most of all where that element is among its competing phases."], "values": {"mean_charges_e": {"Mo": 1.07, "Co": 0.26, "B": -0.44}, "charges_of_unlike_sites_e": {"B1": -0.52, "B2": -0.58, "B3": -0.23}, "mean_basin_volumes_Å3": {"Mo": 11.1, "Co": 9.2, "B": 7.1}}, "structure": {"cell": {"a": 3.092, "b": 17.69, "c": 3.036}, "sites": [["Mo", "4c", 0, 0.0746, 0.25], ["Co", "4c", 0, 0.7953, 0.25], ["B", "4c", 0, 0.3706, 0.25], ["B", "4c", 0, 0.4742, 0.25], ["B", "4c", 0, 0.6825, 0.25]], "relaxed_in": "r²SCAN", "starting_structure": "a calculated one from the Alexandria database"}, "ground_state": {"method": "r²SCAN", "program": "our DFT code", "energy_above_hull_meV_per_atom": 71, "magnetic_order": "none"}, "run_times": {"this_property": ["Our DFT code, r²SCAN single point with Bader charges (10 atoms, 1,056 k-points): 38 s on 4 vCPUs (AMD EPYC)."]}}